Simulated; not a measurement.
{"formula": "LiSrMoF6", "space_group": "P312", "property": "relaxed structure and formation energy", "method": {"name": "r²SCAN+U (U = 2.7 eV on Mo)", "program": "dft", "known_error": "On oxides and halides with a U in our tests, it missed measured formation enthalpies by 0.03 eV per atom and volumes by 1% on average. Its competing phases and elements may have used any of our builds. Put on one zero, their energies agreed within 0.13 meV per atom in nine of ten, but about one magnetic run in fifty ended in another state."}, "notes": ["A learned potential took the relaxation's first steps, and DFT finished it. No distortion of lower symmetry was looked for, except any that an order of spins or orbitals brings, so the crystal may be unstable against one.", "The hull is built from a list of measured and predicted phases of these elements, in the same method. Most of those were relaxed by a learned potential and then loosely by DFT, which in a few left the potential's cell as it was.", "The energies of the metals with a U, and of O₂, F₂ and Cl₂, each have a shift that is fitted to measured formation enthalpies.", "In our tests on fluorides of Cr and Co, the method favoured the metal's higher valence by about 0.2 eV per metal atom, which bears on the energy above the hull.", "The formation energy is relative to bcc Li, fcc Sr (ferromagnetic in r²SCAN, unlike the real metal; the moments lower that metal by about 8 meV per Sr atom), Mo's fitted energy and F₂'s fitted energy.", "Our list of phases has no other structure of this formula, so none was compared.", "The gap in r²SCAN+U may be too narrow, but a U on Mo or W can also open a gap in a crystal that is really a metal.", "r²SCAN+U can choose the wrong magnetic order, or give one to a crystal that really has none."], "caution": "Some of these results are doubtful; see the notes after them.", "values": {"formation_energy_eV_per_atom": -3.364, "energy_above_hull_meV_per_atom": 4, "band_gap_eV": 4.72, "gap_is_direct": false, "least_direct_gap_eV": 4.77, "density_g_per_cm3": 3.89, "volume_Å3_per_atom": 14.45, "magnetic_order": "ferromagnetic", "kind_of_order_is_decided_in_this_method": false, "net_moment_μB_per_formula_unit": 3.0, "dimensions_of_bonding": 3, "is_polar": false, "nearest_neighbours_Å": {"Li–F": 2.05, "Mo–F": 2.06, "Sr–F": 2.43}, "neighbours": {"Li": "6 F at 2.05 Å [LiF₆ octahedron, angles 83 to 93°]", "Sr": "6 F at 2.43 Å [SrF₆ octahedron, angles 86 to 95°]", "Mo": "6 F at 2.06 Å [MoF₆ octahedron, angles 82 to 93°]", "F": "1 Li at 2.05 Å, 1 Mo at 2.06 Å and 1 Sr at 2.43 Å"}, "shortest_distances_of_other_pairs_Å": {"Li–Mo": 3.08}, "lowest_mixture_of_other_formulas": [{"formula": "MoF3", "space_group": "R-3c", "share_of_atoms": 0.444, "formation_energy_eV_per_atom": -2.795, "structure_is_from": "the Materials Project"}, {"formula": "SrF2", "space_group": "Fm-3m", "share_of_atoms": 0.333, "formation_energy_eV_per_atom": -4.254, "structure_is_from": "the Materials Project"}, {"formula": "LiF", "space_group": "Fm-3m", "share_of_atoms": 0.222, "formation_energy_eV_per_atom": -3.182, "structure_is_from": "the Materials Project"}], "energy_above_that_mixture_meV_per_atom": 4}, "structure": {"cell": {"a": 5.34, "c": 5.265}, "sites": [["Li", "1a", 0, 0, 0], ["Sr", "1d", "1/3", "2/3", 0.5], ["Mo", "1e", "2/3", "1/3", 0], ["F", "6l", 0.3308, 0.0222, 0.7865]], "relaxed_in": "r²SCAN+U (U = 2.7 eV on Mo)", "before_relaxation": {"source": "a calculated one from the Alexandria database", "space_group": "P312", "cell": {"a": 5.453, "c": 5.308}, "sites": [["Li", "1a", 0, 0, 0], ["Sr", "1d", "1/3", "2/3", 0.5], ["Mo", "1e", "2/3", "1/3", 0], ["F", "6l", 0.3329, 0.0219, 0.7842]]}}, "notes_on_the_results": {"notes": ["Another state ties with parallel spins, which are shown by convention.", "The lowest orders that were compared lie within 1 meV per magnetic atom of each other, so in this method the crystal would order only below about 10 K, if at all, unless other pairs of spins couple more strongly.", "Through its 6 F, Li shares edges with 3 Mo, and corners with 6 Sr. Through its 6 F, Sr shares corners with 6 Li and 6 Mo. Through its 6 F, Mo shares edges with 3 Li, and corners with 6 Sr.", "The magnetic order is undecided, since the lowest states are too close to rank with confidence.", "The gap depends on the order: in r²SCAN+U and on the same k-points, another state, with opposed spins and no net moment, has a gap that is 0.14 eV wider.", "Occupations of the d shells' natural orbitals, out of 1 for each spin, with U = 2.7 eV on Mo: Mo, majority 0.99 × 2, 0.98, 0.23 × 2 and minority 0.20 × 2, 0.09 × 3.", "The band gap is indirect, from a point near k = (0, 0, 0.34) to Γ. Both edges of the gap belong to the majority spin. The least direct gap within one spin lies at Γ. Here k is in the reciprocal axes of the conventional cell."]}, "run_times": {"relaxation_and_ground_state": ["The learned potential PET-MAD, first guess at the structure, which DFT may not use (9 atoms): 13 s on 4 vCPUs (Intel Xeon).", "r²SCAN+U single point, 10 runs (spin-polarised): from 11 s (9 atoms, 81 k-points, light settings) to 35 s (18 atoms, 48 k-points, light settings) on 4 vCPUs (Intel Xeon), summing to 3.6 min.", "r²SCAN+U single point, 2 runs (spin-polarised): 11 s (36 atoms, 48 k-points, light settings) and 33 s (18 atoms, 168 k-points) on 16 vCPUs.", "r²SCAN+U relaxation (9 atoms, 81 k-points, spin-polarised, 5 steps): 28 s on 4 vCPUs (Intel Xeon).", "r²SCAN+U single point (9 atoms, 81 k-points, light settings): 12 s on 4 vCPUs (Intel Xeon).", "r²SCAN+U single point with band energies (9 atoms, 336 k-points, bands at 67 k-points, spin-polarised): 8 s on 16 vCPUs (AMD EPYC).", "r²SCAN+U single point with band energies (9 atoms, 336 k-points, bands at 9 k-points, spin-polarised): 37 s on 4 vCPUs (Intel Xeon).", "Together these used 34 vCPU-minutes."]}}